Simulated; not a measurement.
{"formula": "TaFeNiAl", "space_group": "F-43m", "property": "magnetocrystalline anisotropy and orbital moments", "method": {"name": "r²SCAN with spin–orbit coupling, by second variation with a local stand-in for r²SCAN's exchange–correlation kernel in the spins' response", "program": "dft", "known_error": "We haven't tested its orbital moments against measurements."}, "notes": ["Orbital moments are means over a site's atoms, within atomic spheres, in second variation, and positive where parallel to the atom's spin.", "The finest k-mesh has 729 points, with 42 empty bands and a smearing of 0.1 eV.", "The remaining notes are on the crystal's structure and ground state.", "r²SCAN puts the magnetic metals Cr, Fe and Co too low in energy beside many of their compounds, so one that has been made can seem unstable, most of all where that element is among its competing phases.", "r²SCAN can give a metal moments that are too large, or that the real one lacks, and can choose the wrong order."], "structure": {"cell": {"a": 5.949}, "sites": [["Ta", "4a", 0, 0, 0], ["Fe", "4c", 0.25, 0.25, 0.25], ["Ni", "4d", 0.75, 0.75, 0.75], ["Al", "4b", 0.5, 0.5, 0.5]], "relaxed_in": "r²SCAN", "starting_structure": "a calculated one from the Open Quantum Materials Database"}, "values": {"anisotropy_constant_MJ_per_m3": null, "spin_magnetisation_T": 0.44, "orbital_moments_μB": {"spins along a": {"Fe": 0.018, "Ni": 0.055}}}, "ground_state": {"method": "r²SCAN", "program": "dft", "energy_above_hull_meV_per_atom": 28, "magnetic_order": "ferromagnetic"}, "notes_on_the_results": {"notes": ["Spin–orbit coupling is added to the collinear state by second variation. In r²SCAN the spin moments within atomic spheres are Fe 1.38, Ni 0.69 μB.", "The crystal and its order are cubic, so to second order in the coupling no direction is favoured. The fourth-order constant that is left isn't calculated. In a metal it is usually some hundredths of a MJ/m³, but can be much more where an atom has a large orbital moment."]}, "run_times": {"this_property": ["r²SCAN single point with force-theorem magnetic anisotropy (4 atoms, 9×9×9 k-mesh, spin-polarised): 18 s on 4 vCPUs (AMD EPYC)."]}}